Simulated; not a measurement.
{"formula": "Al2(SeO3)3·6H2O", "space_group": "P-62c", "property": "effective masses", "method": {"name": "r²SCAN+rVV10 without spin–orbit coupling or phonons, as the bare bands' conductivity masses, averaged over each edge's carriers at 300 K", "program": "The DFT code and BoltzTraP2 26.3.1"}, "notes": ["A carrier's mass is the harmonic mean over directions.", "The distance to the next band is the least at one k-point, among the states within 0.1 eV of the edge.", "Coordinates of k are in the reciprocal axes of the conventional cell.", "The remaining notes are on the crystal's structure and ground state.", "In a crystal of molecules, the gap in r²SCAN+rVV10 was typically 35 to 45% narrower than by G₀W₀ in our tests."], "caution": "The crystal's structure or ground state is in some doubt; see the notes after the results.", "structure": {"cell": {"a": 8.688, "c": 10.618}, "sites": [["Al", "4f", "1/3", "2/3", 0.0299], ["H", "12i", 0.0541, 0.4801, 0.5987], ["H", "12i", 0.1947, 0.4166, 0.6381], ["Se", "6h", 0.1274, 0.7493, 0.25], ["O", "6h", 0.3129, 0.2251, 0.25], ["O", "12i", 0.133, 0.6228, 0.1266], ["O", "12i", 0.164, 0.4808, 0.5737]], "relaxed_in": "r²SCAN+rVV10", "starting_structure": "a calculated one from the Materials Project"}, "values": {"electron_mass_mₑ": 9.4, "electron_masses_by_direction_mₑ": {"in the ab plane": 12, "along c": 6.8}, "electron_density_of_states_mass_mₑ": 8.9, "effective_density_of_conduction_states_at_300_K_per_cm3": 6.7e+20, "conduction_bottom_at": "near k = (0, 0, 0.25)", "distance_to_the_next_conduction_band_eV": 0.0, "hole_mass_mₑ": 13, "hole_masses_by_direction_mₑ": {"in the ab plane": 41, "along c": 5.3}, "hole_density_of_states_mass_mₑ": 17, "effective_density_of_valence_states_at_300_K_per_cm3": 1.7e+21, "valence_top_at": "near k = (0.2, 0.2, 0)", "distance_to_the_next_valence_band_eV": 0.0}, "ground_state": {"method": "r²SCAN+rVV10", "program": "dft", "energy_above_hull_meV_per_atom": 2, "magnetic_order": "none"}, "notes_on_the_results": {"notes": ["The remaining notes are on the crystal's structure and ground state.", "Learned potentials relaxed some other structures of this formula and put them higher, and DFT didn't calculate them, so one may still be lower."], "on_the_method": {"known_error": "We have no test on crystals of molecules or on bands as narrow as its electrons' and holes', whose masses depend strongly on the functional, and whose real carriers often hop as small polarons."}}, "run_times": {"this_property": ["r²SCAN+rVV10 single point with band energies, 7 runs (64 atoms, 3×3×3 k-mesh): from 25 s (bands at 1 k-point) to 4.7 min (bands at 320 k-points) on 16 vCPUs, summing to 11 min.", "BoltzTraP2, band interpolation and Boltzmann transport (64 atoms, 14 bands, 133 irreducible k-points): 9 s on 4 vCPUs (AMD EPYC).", "Together these used 2.9 vCPU-hours."]}}